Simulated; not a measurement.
{"material": "amorphous Hf₅₃La₄₇ oxynitride with 49% N", "family": "amorphous high-κ oxides", "design": {"base": "Hf", "second": "La", "second_percent": 47, "third": null, "third_percent": 0, "fourth": null, "fourth_percent": 0, "nitrogen": 49}, "nominal_atomic_percent": {"Hf": 21.92, "La": 19.44, "N": 28.73, "O": 29.91}, "method": "One cell of this glass, which learned potentials quenched from the melt and DFT then relaxed. One cell's values scatter about the glass's. Springs kept the hot anions from pairing. So fast a quench leaves more disorder than a real glass has, and the composition may really crystallise or unmix. VASP then calculated the cells in r²SCAN+rVV10 at one k-point, without spin. A cell counts as relaxed if no force is over 0.15 eV/Å. A learned potential proposes how the ions follow a strain or a field, and directions in which it slides are pinned. That can leave one cell's modulus a fifth too high. The moduli are Voigt's averages, an upper bound. Neighbours are counted within 1.32 times the cation's usual distance to its three nearest anions, and their means are over the cations. The mean bond length averages each kind of bond's median. The formation energy is from the elements' crystals and molecules, whose runs had their own cutoff and k-meshes, with no correction. The electrons' responses are plain r²SCAN's. The spectrum is of independent electrons on a finer mesh, with the empty bands raised by HSE06's shift. Tauc's line is fitted where α is 30,000 to 200,000 per cm, and no gap is given where it ends well below the cells' lowest transitions. The index is at 633 nm, from ε∞ in a finite field, with that spectrum's dispersion.", "check_against_measurements": {"summary": "Against measurements on dense films and bulk glasses of oxides and oxynitrides, this method's mean error, and its root-mean-square error in a change, were: density 1% low and 5% (45 cases); Young's modulus 18% low and 21% (29 cases); index 1% high and 3% (34 cases); dielectric constant κ 3% low and 37% (76 cases); Tauc gap 13% low and 23% (31 cases, and 1 with no value). Over amorphous materials of all sorts, they were 1% high and 2% for 50 bond lengths, and 1% high and 13% for 53 coordination numbers. No formation energy or thermal conductivity was compared.", "properties": {"density": {"bar": "met", "least_change_taken_as_resolved": "12%"}, "Young's modulus": {"bar": "missed, with an error in a change of 21% (23% among films), against a bar of 11% and 64% for predicting no change", "least_change_taken_as_resolved": "26%"}, "refractive index": {"bar": "missed, with an error in a change of 4.1% among films, against a bar of 3.5% and 19% for predicting no change", "least_change_taken_as_resolved": "7%"}, "dielectric constant κ": {"bar": "missed, with an error in a change of 37% (45% among films), against a bar of 15% and 90% for predicting no change", "least_change_taken_as_resolved": "57%"}, "Tauc gap": {"bar": "missed, with an error in a change of 23%, against a bar of 9% and 39% for predicting no change", "least_change_taken_as_resolved": "26%"}, "mean bond length": {"bar": "missed, with an error in a change of 2.7% among films, against a bar of 2% and 22% for predicting no change", "least_change_taken_as_resolved": "4%"}, "mean coordination number": {"bar": "missed, with an error in a change of 13% (15% among films), against a bar of 10% and 69% for predicting no change", "least_change_taken_as_resolved": "17%"}}}, "known_limit": "In the comparison with measurements, five of nine films with much La or Zr had a calculated κ of 1.6 to 1.8 times the measured one, though two of LaLuO₃ had a third too little. So a rise in κ that comes from adding either may not be real.", "atoms_in_the_cell": {"Hf": 23, "La": 20, "N": 30, "O": 31}, "density_g_per_cm3": 8.055, "youngs_modulus_gpa": 110.754, "mean_coordination": 5.907, "mean_bond_length_angstrom": 2.322, "formation_energy_ev_per_atom": -2.693, "bulk_modulus_gpa": 101.451, "shear_modulus_gpa": 42.014, "failures": [], "structure_from_the_learned_potential": {"cubic_cell_side_angstrom": 11.738, "positions_angstrom": {"Hf": [[10.381, 5.973, 10.707], [7.286, 2.37, 2.173], [9.82, 3.168, 6.026], [1.611, 1.171, 1.668], [6.117, 5.947, 2.798], [3.798, 3.966, 3.698], [10.924, 2.052, 3.336], [5.229, 9.99, 5.976], [8.564, 5.113, 8.08], [4.661, 3.271, 0.79], [0.078, 10.951, 11.045], [8.286, 9.328, 7.541], [6.306, 7.027, 5.487], [4.485, 1.256, 7.192], [0.028, 4.504, 8.264], [2.873, 9.729, 0.084], [11.304, 8.552, 8.234], [2.297, 1.62, 9.95], [2.053, 7.42, 9.756], [4.148, 6.77, 0.433], [3.151, 4.63, 10.12], [6.975, 5.563, 11.612], [2.139, 10.768, 8.063]], "La": [[3.554, 4.881, 6.684], [0.055, 10.491, 4.574], [5.797, 9.593, 2.078], [8.079, 0.196, 4.945], [6.528, 3.644, 5.707], [1.4, 4.709, 1.662], [4.581, 0.749, 3.648], [5.458, 10.716, 10.116], [5.446, 7.159, 8.827], [3.3, 7.75, 4.019], [0.101, 5.963, 5.181], [9.102, 8.225, 4.355], [8.843, 11.437, 1.323], [6.311, 2.8, 9.647], [10.663, 2.584, 11.587], [0.064, 8.353, 1.529], [1.334, 1.91, 5.92], [8.346, 8.616, 10.966], [9.422, 4.987, 2.711], [10.188, 0.597, 8.346]], "N": [[6.86, 0.367, 2.826], [0.841, 1.13, 11.294], [5.004, 5.372, 4.725], [10.27, 8.573, 6.497], [5.562, 7.782, 3.493], [3.188, 6.049, 8.675], [5.713, 0.334, 5.767], [3.838, 8.321, 10.537], [7.171, 9.069, 5.761], [2.534, 1.15, 7.946], [10.243, 5.106, 6.882], [3.798, 2.679, 10.758], [7.393, 4.619, 1.605], [7.782, 6.18, 4.153], [2.278, 5.935, 11.389], [6.854, 5.902, 7.182], [5.153, 5.116, 10.785], [6.252, 7.219, 0.748], [9.364, 1.98, 1.935], [4.214, 5.196, 1.876], [0.331, 2.71, 1.73], [3.635, 2.562, 5.326], [6.822, 9.094, 8.984], [10.987, 3.846, 4.353], [11.686, 6.63, 9.171], [3.214, 2.456, 2.092], [8.203, 3.197, 7.541], [0.844, 0.737, 3.542], [8.334, 6.032, 10.09], [6.401, 2.27, 0.326]], "O": [[10.728, 6.84, 3.228], [8.556, 11.247, 7.293], [10.519, 10.023, 0.577], [11.247, 2.557, 7.489], [5.657, 3.041, 3.253], [4.59, 7.941, 6.311], [1.464, 3.513, 9.504], [1.313, 4.515, 6.674], [5.626, 0.863, 8.858], [10.028, 0.359, 10.664], [10.368, 1.182, 5.331], [1.114, 11.219, 6.403], [4.227, 10.132, 4.259], [0.113, 10.698, 8.955], [1.027, 8.899, 11.007], [7.134, 10.282, 0.182], [1.364, 10.749, 1.089], [1.07, 8.588, 3.784], [10.291, 4.14, 9.668], [2.157, 5.286, 3.97], [8.296, 2.746, 4.572], [1.647, 8.705, 8.109], [4.974, 3.21, 7.708], [11.004, 4.909, 0.553], [3.188, 8.26, 1.556], [4.107, 10.616, 7.569], [4.38, 10.821, 0.714], [9.667, 9.146, 9.174], [2.688, 11.128, 10.12], [9.495, 10.395, 3.493], [10.032, 7.397, 0.324]]}}, "structure_relaxed_by_dft": {"cubic_cell_side_angstrom": 11.715, "positions_angstrom": {"Hf": [[10.341, 5.957, 10.695], [7.308, 2.409, 2.147], [9.8, 3.188, 5.991], [1.632, 1.173, 1.672], [6.157, 5.969, 2.804], [3.809, 3.975, 3.689], [10.894, 2.036, 3.313], [5.223, 9.973, 5.948], [8.565, 5.122, 8.067], [4.675, 3.303, 0.776], [0.001, 10.895, 11.031], [8.269, 9.325, 7.542], [6.339, 7.014, 5.498], [4.458, 1.267, 7.138], [0.039, 4.489, 8.266], [2.817, 9.731, 0.14], [11.285, 8.507, 8.224], [2.293, 1.583, 9.952], [2.048, 7.42, 9.76], [4.14, 6.753, 0.44], [3.108, 4.601, 10.117], [6.959, 5.493, 11.595], [2.119, 10.743, 8.063]], "La": [[3.569, 4.914, 6.675], [0.096, 10.489, 4.562], [5.735, 9.587, 2.053], [8.069, 0.178, 4.917], [6.518, 3.611, 5.666], [1.372, 4.7, 1.725], [4.587, 0.746, 3.598], [5.388, 10.692, 10.087], [5.442, 7.14, 8.828], [3.321, 7.716, 4.01], [0.121, 5.959, 5.183], [9.118, 8.229, 4.353], [8.779, 11.436, 1.281], [6.312, 2.773, 9.578], [10.686, 2.557, 11.5], [0.016, 8.347, 1.557], [1.329, 1.967, 5.891], [8.293, 8.578, 10.957], [9.464, 5.002, 2.657], [10.365, 0.481, 8.139]], "N": [[6.882, 0.372, 2.804], [0.859, 1.067, 11.304], [5.047, 5.372, 4.705], [10.237, 8.565, 6.494], [5.61, 7.805, 3.49], [3.187, 6.024, 8.683], [5.708, 0.318, 5.728], [3.816, 8.336, 10.552], [7.188, 9.074, 5.738], [2.518, 1.141, 7.919], [10.245, 5.106, 6.861], [3.782, 2.637, 10.762], [7.416, 4.617, 1.651], [7.824, 6.203, 4.143], [2.258, 5.916, 11.391], [6.853, 5.924, 7.199], [5.085, 5.07, 10.839], [6.254, 7.178, 0.725], [9.372, 1.977, 1.868], [4.2, 5.209, 1.913], [0.337, 2.694, 1.717], [3.669, 2.543, 5.334], [6.78, 9.102, 8.959], [11.03, 3.837, 4.326], [11.659, 6.602, 9.17], [3.186, 2.5, 2.098], [8.182, 3.232, 7.454], [0.875, 0.766, 3.572], [8.276, 6.023, 10.076], [6.447, 2.357, 0.275]], "O": [[10.765, 6.818, 3.215], [8.549, 11.242, 7.278], [10.381, 9.94, 0.518], [11.225, 2.58, 7.456], [5.638, 3.019, 3.186], [4.608, 7.905, 6.297], [1.407, 3.462, 9.542], [1.338, 4.49, 6.697], [5.61, 0.84, 8.802], [10.042, 0.363, 10.549], [10.34, 1.196, 5.331], [0.861, 11.256, 6.543], [4.191, 10.107, 4.25], [0.145, 10.569, 9.001], [1.007, 8.847, 11.031], [7.057, 10.268, 0.147], [1.262, 10.68, 1.138], [1.092, 8.541, 3.823], [10.216, 4.165, 9.623], [2.184, 5.279, 4.046], [8.313, 2.784, 4.484], [1.658, 8.663, 8.079], [4.964, 3.213, 7.688], [10.999, 4.88, 0.527], [3.22, 8.268, 1.577], [4.053, 10.578, 7.491], [4.244, 10.907, 0.827], [9.635, 9.092, 9.156], [2.703, 11.079, 10.088], [9.552, 10.408, 3.465], [9.924, 7.305, 0.401]]}}, "run_times": ["melt and quench on the learned potential PET-MAD-S 1.6 (with VASP's single points, to correct its pressure), 6 runs (99 to 104 atoms): 10,231 to 11,670 s each on 4 vCPUs (AMD EPYC).", "r²SCAN+rVV10 relaxation in VASP, 6 runs (99 to 104 atoms): 629 to 3,431 s each on 16 vCPUs (AMD EPYC).", "r²SCAN response to a field in VASP, 4 runs (99 to 104 atoms): 4,752 to 6,548 s each on 16 vCPUs (AMD EPYC).", "r²SCAN+rVV10 force constants in VASP, 4 runs (99 to 104 atoms): 1,161 to 1,715 s each on 16 vCPUs (AMD EPYC).", "r²SCAN+rVV10 elastic constants in VASP, 6 runs (99 to 104 atoms): 2,060 to 5,788 s each on 16 vCPUs (AMD EPYC, Intel Xeon).", "HSE06 levels in VASP, 4 runs (99 to 104 atoms): 375 to 658 s each on 16 vCPUs (AMD EPYC, Intel Xeon).", "r²SCAN optical spectrum in VASP, 4 runs (99 to 104 atoms): 1,284 to 1,600 s each on 16 vCPUs (AMD EPYC)."]}